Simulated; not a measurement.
{"formula": "BaLa2Ti3O10", "space_group": "Cmcm", "property": "Seebeck coefficient against doping and temperature", "of": {"carriers": "electrons"}, "method": {"name": "Boltzmann equation at a constant relaxation time, on HSE06's bands with spin–orbit coupling, as our own script fitted them to its levels and r²SCAN's", "program": "The DFT code and BoltzTraP2 26.3.1", "known_error": "In our only tests with gaps over 1 eV in r²SCAN, on three oxides and TiCoSb, whose gaps reach 2.2 eV, it fell short of all 14 measured coefficients, typically by a third. Our checks add no k-points between the lines that a note describes, so a value can occasionally be off by several times what they show, above all where many bands cross near an edge, as in a supercell."}, "notes": ["Each mass is that of one parabolic band with as many electrons and the same conductivity or Seebeck coefficient.", "While one sign of carrier conducts, the coefficient depends on how the relaxation time changes with energy, and not on its length. The second set of values has scattering in proportion to the density of states, which in doped crystals missed measurements by more, nearly always falling short, and sometimes had the wrong sign.", "The highest power factor is sought among the dopings of 10¹⁷ to 10²¹ per cm³ that give the coefficient the carriers' own sign, and leave the Fermi level within 0.5 eV of the gap.", "Doping only moves the Fermi level in the static crystal's bands, which is crude at 10²¹ per cm³. Phonon drag and polarons are left out, and whether the crystal can be so doped or so heated isn't calculated.", "The remaining notes are on the crystal's structure and ground state.", "The gap in r²SCAN is typically 20 to 30% too narrow, by our tests."], "caution": "Some of these results are doubtful; see the notes after them.", "structure": {"cell": {"a": 3.914, "b": 28.37, "c": 7.679}, "sites": [["Ba", "4c", 0, 0.2589, 0.25], ["La", "4c", 0, 0.4266, 0.25], ["La", "4c", 0, 0.579, 0.25], ["Ti", "4a", 0, 0, 0], ["Ti", "8f", 0, 0.1473, 0.5039], ["O", "4b", 0, 0.5, 0], ["O", "4c", 0, 0.1456, 0.25], ["O", "4c", 0, 0.875, 0.25], ["O", "4c", 0, 0.9865, 0.25], ["O", "8f", 0, 0.0669, 0.0424], ["O", "8f", 0, 0.2081, 0.5433], ["O", "8f", 0, 0.367, 0.0064]], "relaxed_in": "r²SCAN", "starting_structure": "a calculated one from the Materials Project"}, "values": {"net_doping_per_cm3": [1e+18, 1e+19, 1e+20, 1e+21], "seebeck_coefficient_microvolt_per_K": {"300 K": [-474, -276, -88, null], "600 K": [-534, -336, -141, null], "900 K": [-570, -372, -176, null]}, "seebeck_coefficient_with_scattering_by_density_of_states_microvolt_per_K": {"300 K": [-471, -273, -85, null], "600 K": [-529, -331, -134, null], "900 K": [-560, -362, -164, null]}, "seebeck_coefficient_by_axis_microvolt_per_K": {"a": {"300 K": [-474, -276, -88, null], "600 K": [-534, -336, -141, null], "900 K": [-570, -372, -175, null]}, "b": {"300 K": [null, null, null, null], "600 K": [null, null, null, null], "900 K": [null, null, null, null]}, "c": {"300 K": [-474, -276, -89, null], "600 K": [-535, -336, -141, null], "900 K": [-571, -372, -176, null]}}, "conductivity_over_relaxation_time_1e18_per_ohm_m_s": {"300 K": [0.042, 0.41, 4.0, null], "600 K": [0.04, 0.4, 3.9, null], "900 K": [0.039, 0.39, 3.8, null]}, "conductivity_over_relaxation_time_by_axis_1e18_per_ohm_m_s": {"a": {"300 K": [0.066, 0.66, 6.3, null], "600 K": [0.063, 0.63, 6.2, null], "900 K": [0.061, 0.61, 6.0, null]}, "b": {"300 K": [null, null, null, null], "600 K": [null, null, null, null], "900 K": [null, null, null, null]}, "c": {"300 K": [0.059, 0.59, 5.7, null], "600 K": [0.057, 0.57, 5.5, null], "900 K": [0.055, 0.55, 5.4, null]}}, "fermi_level_above_the_conduction_band_bottom_eV": {"300 K": [-0.09, -0.03, 0.07, null], "600 K": [-0.22, -0.1, 0.06, null], "900 K": [-0.36, -0.18, 0.03, null]}, "conductivity_mass_in_electron_masses": {"300 K": [0.68, 0.68, 0.7, null], "600 K": [0.7, 0.7, 0.72, null], "900 K": [0.73, 0.73, 0.75, null]}, "seebeck_mass_in_electron_masses": {"300 K": [0.86, 0.84, 0.67, null], "600 K": [0.69, 0.68, 0.6, null], "900 K": [0.61, 0.6, 0.56, null]}, "highest_power_factor_over_relaxation_time_1e10_W_per_m_K2_s": {"300 K": 4.1, "600 K": 8.0, "900 K": 12}, "doping_at_that_power_factor_per_cm3": {"300 K": 4e+19, "600 K": 7e+19, "900 K": 1e+20}, "seebeck_coefficient_at_that_power_factor_microvolt_per_K": {"300 K": -169, "600 K": -169, "900 K": -169}, "gap_of_these_bands_eV": 3.61}, "ground_state": {"method": "r²SCAN", "program": "dft", "energy_above_hull_meV_per_atom": 0, "magnetic_order": "none"}, "notes_on_the_results": {"notes": ["The bands are r²SCAN's, corrected by a fit to HSE06's own levels at 36 k-points. Near the edges the fit misses a point that is left out of it by about 6 meV, on average.", "The bands have a gap of 3.61 eV, against a gap of 2.53 eV in r²SCAN with spin–orbit coupling. HSE06 places f bands only roughly, so these results would be unreliable if the narrow f bands of La lay near a band edge, which this calculation doesn't tell.", "The sums count the calculated bands' states within 1.2 eV of the band edges, with BoltzTraP2's limit on the Fermi function's argument (fd._FD_XMAX) set to 60. For the second set, our script finds the mean squared velocity at each energy in bins of 0.005 meV, on up to eight randomly shifted k-meshes.", "BoltzTraP2 interpolated the bands from 413 k-points that symmetry leaves distinct, and misses further points near the edges by about 2 meV. The crystal's lattice planes lie up to 14.2 Å apart, so each k-point near a band edge was put on a line of 16 across the zone, at right angles to those planes. As a check, the sums were repeated with lines of half as many, and with a Fourier series that is smoother from one line to the next, each time with other random shifts. That changes the given tables of Seebeck coefficients and conductivities by 4% or less, with a coefficient's size taken as at least 86 μV/K and at most 500. Any that it changes by over 5%, or doesn't give, is null, as is an axis's coefficient wherever its conductivity is. So is any mass or power factor that rests on one, or itself changes by over 10%, or whose best doping isn't settled. The values along an axis are null wherever it conducts under 2% as well as the best, since the fit's errors of a few meV can exceed the bands' own dispersion along it.", "A Seebeck coefficient is also null where the Fermi level would lie over 0.5 eV beyond the gap, which wasn't calculated.", "The values without an axis are for grains of all orientations side by side. It can conduct under 5% as well along b as it does at best, so the coefficient there is of little use.", "The remaining notes are on the crystal's structure and ground state.", "The crystal's relaxation began in space group Cmc2_1 with 32 atoms in the primitive cell, and ended within 0.03 Å of the higher symmetry of space group Cmcm."]}, "run_times": {"this_property": ["r²SCAN+SOC single point with band energies, 6 runs (32 atoms, 36 k-points): from 31 s (bands at 6 k-points) to 67 s (bands at 15 k-points) on 16 vCPUs (AMD EPYC), summing to 5.6 min.", "Gaussian-process model of a hybrid's correction to the bands, 3 runs: 1 to 2 s each on 4 vCPUs (AMD EPYC), summing to 4 s.", "HSE06+SOC single point with band energies, 5 runs (32 atoms, 15 k-points, bands at 6 k-points, light settings): 5.2 to 15 min each on 32 vCPUs (Intel Xeon), summing to 48 min.", "r²SCAN+SOC single point with band energies, 6 runs (32 atoms, 36 k-points): from 1.9 min to 6.0 min (both of those: bands at 51 k-points) on 16 vCPUs (Intel Xeon), summing to 24 min.", "BoltzTraP2, band interpolation and Boltzmann transport, 3 runs (32 atoms, 26 bands): from 29 s (227 irreducible k-points) to 38 s (413 irreducible k-points) on 4 vCPUs (AMD EPYC), summing to 1.7 min.", "Together these used 34 vCPU-hours."]}}